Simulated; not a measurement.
{"material": "amorphous Si₈₈Al₁₂ oxynitride with 37% N", "nominal_atomic_percent": {"Al": 4.55, "N": 22.97, "O": 39.11, "Si": 33.37}, "how_its_cells_were_made": "The learned potential PET-MAD-S 1.6 cooled 6 melts of about 100 atoms (starting temperature 4100 to 4500 K) at 90 to 99 K/ps, with its pressure corrected to DFT's, to 45% of their starting temperature, and then to 300 K in a few ps. VASP, in r²SCAN+rVV10 without spin, then relaxed each glass's atoms and volume at 0 K. Springs kept the hot anions from pairing. So fast a quench leaves more disorder than a real glass has, and the composition may really crystallise or unmix.", "cells": 6, "density": {"method": "The volume that VASP's r²SCAN+rVV10 gave after the learned potential's quench.", "known_error": "It was 4% from the measured density (root mean square) in 45 oxide glasses and dense films.", "g_per_cm3": 2.71}, "thermal_conductivity": {"method": "Calculated by the harmonic theory of Allen and Feldman, in r²SCAN+rVV10 without spin, by our plane-wave PAW DFT code. That relaxed each cell's atoms again at its volume, to 0.003 eV/Å, and found its force constants by perturbation theory, at 500 eV and Γ. They were interpolated to 4×4×4 wavevectors, with the long-ranged forces of the Born charges. A mode's diffusivity sums its couplings to the others by the heat flux, and we gave that sum's delta function a Gaussian's standard deviation of 1.6 to 1.7 meV, which is four spacings of the lower half of the modes. The modes have Bose–Einstein statistics, and the structure is frozen at every temperature. Anharmonicity, the long free paths of sound waves, any electrons' heat and a film's interfaces are left out.", "known_error": "It usually reads low, and it failed its check on films. For about 55 bulk oxide glasses at room temperature, it gave a median 0.8 of the measured value, and 0.65 to 1.1 for eight in ten. About a quarter of those were measured as diffusivities, which we multiplied by our own heat capacities. For 19 oxide and nitride films the median was 0.8 too, but that range was 0.5 to 1.6, and it predicted the changes between one laboratory's films no better than assuming none. In–Zn and In–Ga–Zn oxides read 0.45 to 0.75, and no oxide of Hf or Zr could be checked. Other temperatures are nearly unchecked, and the cold values can be much lower still, as Si₃N₄'s was at 100 K.", "numerical_tests": "In tests on three to fourteen oxide cells each, other k-points, a higher cutoff or HSE06 moved the value at 300 K by under 2%. Twice the atoms moved Al₂O₃'s by 2%, and SiO₂'s by −1 ± 8%. VASP's force constants, with our own sum, agreed within 3% in two cells.", "cautions": ["Some of these results are doubtful; see the notes after them."], "at_300_k_w_per_m_k": 1.09, "its_standard_error_over_the_cells": 0.02, "by_cell_at_300_k_w_per_m_k": {"1": 1.08, "2": 1.05, "3": 1.16, "4": 1.06, "5": 1.13, "6": 1.05}, "thermal_diffusivity_at_300_k_mm2_per_s": 0.559, "by_temperature_w_per_m_k": {"100 K": 0.445, "150 K": 0.681, "200 K": 0.858, "250 K": 0.989, "300 K": 1.09, "400 K": 1.23, "500 K": 1.31, "600 K": 1.37}, "notes_on_the_results": {"cautions": ["In cell 5, halving or doubling the Gaussian changes the value at 100 K by 11%."]}}, "minimum_thermal_conductivity": {"method": "Cahill and Pohl's formula, for comparison, with the speeds of sound from Voigt's averages of VASP's r²SCAN+rVV10 elastic constants. For those a learned potential proposed how the ions follow a strain.", "known_error": "For about 75 oxides and nitrides, the value at 300 K was a median 1.0 times the measured one, and 0.7 to 1.6 for eight in ten. Such cells' Young's moduli average about a fifth under the measured ones, so the speeds are probably a tenth low.", "longitudinal_and_transverse_speeds_km_per_s": [7.82, 4.57], "at_300_k_w_per_m_k": 1.4, "at_high_temperature_w_per_m_k": 1.8}, "thermodynamics": {"method": "Our harmonic sums over the same r²SCAN+rVV10 modes of our DFT code, at constant volume.", "known_error": "They weren't checked against measurements. They leave out anharmonicity, expansion, the glass transition and the configurational entropy.", "heat_capacity_j_per_g_k": {"100 K": 0.211, "150 K": 0.365, "200 K": 0.502, "250 K": 0.62, "300 K": 0.719, "400 K": 0.869, "500 K": 0.969, "600 K": 1.04}, "vibrational_entropy_at_300_k_j_per_k_and_mole_of_atoms": 12.0, "zero_point_energy_mev_per_atom": 106.0}, "vibrations": {"method": "Our sums over the same harmonic r²SCAN+rVV10 modes and Allen–Feldman diffusivities of our DFT code, with the cells pooled. A participation ratio is 1 where all atoms share a mode's energy equally.", "known_error": "They weren't checked against measurements. In four cells of various glasses, VASP's wavenumbers agreed within about 5 cm⁻¹ (root mean square). So small a cell describes the lowest band poorly, and overstates a localised mode's participation ratio.", "columns": ["per cent of the modes", "their mean diffusivity in mm²/s", "per cent of the conductivity at 300 K", "their mean participation ratio at Γ", "per cent of the infrared intensity at Γ, by the Born charges of every cell"], "by_wavenumber_per_cm": {"0 to 100": [2.4, 1.348, 10.0, 0.37, 0.1], "100 to 200": [10.0, 0.783, 23.1, 0.47, 0.5], "200 to 300": [12.4, 0.662, 22.4, 0.46, 1.5], "300 to 400": [13.6, 0.571, 19.1, 0.48, 4.1], "400 to 500": [11.5, 0.441, 10.9, 0.46, 7.7], "500 to 600": [7.3, 0.38, 4.9, 0.41, 4.7], "600 to 700": [7.4, 0.343, 3.7, 0.34, 5.6], "700 to 800": [8.3, 0.248, 2.4, 0.33, 10.9], "800 to 900": [6.9, 0.199, 1.3, 0.23, 18.1], "900 to 1000": [6.4, 0.174, 0.8, 0.16, 19.8], "1000 to 1100": [7.3, 0.251, 0.9, 0.2, 16.0], "1100 to 1200": [4.8, 0.265, 0.5, 0.14, 8.2], "1200 to 1300": [1.6, 0.175, 0.1, 0.06, 2.4], "1300 to 1400": [0.1, 0.027, 0.0, 0.03, 0.2], "1400 to 1500": [0.1, 0.051, 0.0, 0.02, 0.2]}}, "dielectric_response": {"method": "Perturbation theory in r²SCAN+rVV10 by our DFT code, on a shifted 2×2×2 mesh, with the ions' part from the harmonic modes at Γ. One soft mode can dominate that part in a cell, so these are medians over every cell.", "known_error": "These weren't themselves checked against measurements. In 356 oxide cells both constants were a median 2% above those of a method in VASP, whose static constant erred by about 25% against measured oxides. That one was 1.6 to 1.8 times too high for five of nine films with much La or Zr, and only 0.4 to 0.6 of the four highest measured constants, those of Nb₂O₅, SrTa₂O₆, LaLuO₃ and a bismuth borate.", "electronic_dielectric_constant": 2.91, "static_dielectric_constant": 6.0, "mean_born_charges_e": {"Al": 2.75, "N": -2.14, "O": -1.8, "Si": 3.21}}, "run_times": ["r²SCAN+rVV10 relaxation, perturbation theory with a field and Allen–Feldman sums in our DFT code, 6 runs (98 to 103 atoms): 337 to 390 s each on 16 vCPUs (AMD EPYC)."]}